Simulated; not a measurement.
{"formula": "Sr2Zr7O16", "space_group": "R-3", "property": "barrier to an ion's migration", "of": {"ion": "O", "charge": -2, "mechanism": "vacancy", "path": "the easiest that leads in all three directions"}, "method": {"name": "r²SCAN in a supercell, on paths from nudged elastic bands in the learned potential PET-MAD", "program": "The DFT code, with UPET 0.3.1 and ASE 3.30 for the paths", "known_error": "For doubly charged ions in crystals without moments we have compared only four barriers with measurements, which plain r²SCAN missed by 0.1 to 0.3 eV, three of them too low."}, "notes": ["The barrier is the least energy, above the lowest form of one isolated vacancy, at which the hops that were found join into one network in three directions. The energy to make the vacancy, its binding to other defects, and zero-point motion are left out.", "The supercell has 100 atoms and repeats every 11.6 Å, with the crystal's lattice held. The vacancy is made by removing O²⁻, against a uniform background charge, so no polaron goes with it.", "The potential's own figures and the size corrections come from structures that the learned potential PET-MAD relaxed and DFT didn't. The potential was trained on r²SCAN, and has no notion of charge.", "Each energy has its own size correction, for the strain between the defect and its periodic copies, which the potential finds in a cell of 200 atoms. By a sum over point charges, the charge's interaction with its copies makes the barrier too high by about 0.4 eV divided by the static permittivity, which wasn't calculated.", "An element's sites are numbered in the order in which the structure lists them.", "The search follows a limited number of forms and hops, and can miss a lower path.", "Fixed settings of the search for hops, unless a run says otherwise: BFGS relaxes the defect's forms to 0.015 eV/Å or for 150 steps, whichever comes first. Each hop is first relaxed halfway along, in up to 5 of the roomiest ways past the atoms in between. Only hops that may bear on a barrier, and a few more, get a band, by one of those ways. Another way gets one only if its middle lies below that band's top, so a lower way can be missed. A band starts with 5 to 9 images between its ends, and has springs of 1 eV/Å² and the improved tangent. FIRE moves it to 0.3 eV/Å or for 25 steps, and then, with its top image climbing and looser limits for the others, to 0.04 eV/Å or for 80 steps. A band that passes a resting place is split there. A top image that hasn't settled is then moved on its own, by BFGS. A hop is given up if its ends relax to other places, if over 0.12 eV/Å is left on its top image, or if an atom jumps over 2.2 Å between images. In a larger cell BFGS relaxes each form and saddle to 0.01 eV/Å or for 110 steps, with a saddle kept from moving along its unstable mode, or along its band if none is found. It counts as lost there if its fastest atom's distance to one of its 4 nearest neighbours changes by over 0.3 Å. Any band still running 120 minutes into the search is stopped, and so is any relaxation at 180 minutes.", "Fixed settings of the denser bands in PET-MAD: up to 12 hops that still have no saddle, and may decide the easiest path or the barrier that was asked for, get such bands from two starts, and keep the lower. Those have 7 to 35 images between their ends, whatever number the run has set, and springs of 5 eV/Å². FIRE moves them whole for up to 250 steps, and only then do their top images climb, by BFGS. They are given up 220 minutes into the search, and in this potential the search's other two limits on time are 180 minutes longer than usual.", "Fixed settings of DFT's correction of a hop: it takes up to 10 quasi-Newton steps, which start from the potential's force constants and move no atom over 0.2 Å. They end once the next is predicted to change the energy by under 0.02 eV, or 0.06 after the last that is allowed, and that change is added. A saddle whose first forces reach 0.15 eV/Å (rms) is also tested by a step off it, if any step is left.", "The remaining notes are on the crystal's structure and ground state.", "The gap in r²SCAN is typically 20 to 30% too narrow, by our tests."], "caution": "Some of these results are doubtful; see the notes after them.", "structure": {"cell": {"a": 6.417, "c": 26.833}, "sites": [["Sr", "6c", 0, 0, 0.3335], ["Zr", "3a", 0, 0, 0], ["Zr", "18f", 0.0015, 0.3715, 0.885], ["O", "6c", 0, 0, 0.2367], ["O", "6c", 0, 0, 0.4283], ["O", "18f", 0.0057, 0.2802, 0.9577], ["O", "18f", 0.0135, 0.2898, 0.1367]], "relaxed_in": "r²SCAN", "starting_structure": "a calculated one from the Materials Project"}, "values": {"barrier_in_all_three_directions_eV": 2.22, "hops_calculated_in_DFT": [{"between": "O3 and O3", "length_Å": 2.88, "saddle_above_the_lowest_form_eV": 2.22}], "neighbours_of_the_moving_ion": {"at_the_limiting_saddle": "1 Zr at 1.93 Å and 1 Sr at 2.28 Å", "nearest_other_atom_there": "O at 2.77 Å", "nearest_Zr_there_had_they_not_moved": "1.72 Å", "nearest_Zr_when_it_is_on_its_lattice_site": "2 at 2.04 to 2.11 Å"}, "size_correction_in_the_barrier_eV": 0.0, "by_the_learned_potential_alone": {"barrier_in_all_three_directions_eV": 2.18, "energies_along_the_limiting_hop_without_size_correction_eV": [1.0, 1.45, 1.99, 2.18, 1.93, 1.4, 1.02], "limiting_hop_bows_by_Å": 0.2}}, "ground_state": {"method": "r²SCAN", "program": "dft", "energy_above_hull_meV_per_atom": 0, "magnetic_order": "none"}, "notes_on_the_results": {"notes": ["As the potential relaxes it, without DFT, the vacancy is lowest at O2. It is 0.76 eV higher at O4, 1.02 eV higher at O3 and 1.30 eV higher at O1.", "The path also needs 3 other kinds of hop, with lower saddles, which this calculation left to the potential.", "On the potential's vacancy and saddle, r²SCAN found forces of 0.12 eV/Å (rms). Relaxing them in r²SCAN moved atoms by up to 0.04 Å. That took 1 step for the vacancy and 1 step for the saddle.", "Of 21 candidate hops, the potential has a finished band for 12. With no correction for the cell's size, it has the limiting hop's top at 2.18 eV. The lowest hops that this calculation left to the potential are one from O2 to O4, of 2.52 Å, with its top at 0.81 eV; one from O4 to O4, of 2.60 Å, at 1.38 eV; one from O2 to O3, of 2.76 Å, at 1.51 eV. Those with no finished band include one from O2 to O2, of 3.85 Å along c, whose roughly relaxed middle lies at 2.23 eV.", "The easiest path, which crosses the crystal in the ab plane, takes 1.37 eV, by a calculation that rests partly on structures which only the potential relaxed.", "In the supercell the potential has 1.38 eV for the saddle that limits its own easiest path, and on the same structures, with no atom moved, a second potential, PET-OMat, has 1.36 eV."]}, "run_times": {"this_property": ["The learned potential PET-MAD, relaxations and nudged elastic bands for a vacancy's hops, then single points of the smaller cell in PET-OMat (99 atoms, at least 12 paths, minima and saddles relaxed again with 199 atoms): 40 min on 16 vCPUs (AMD EPYC).", "The learned potential PET-MAD, finite-difference Hessian to precondition DFT's steps, 2 runs (99 atoms): 86 s to 1.7 min each on 4 vCPUs (Intel Xeon).", "r²SCAN single point, 4 runs (99 atoms, 1 k-point, charged cell): 27 to 76 s each on 4 vCPUs, summing to 3.0 min.", "Together these used 11 vCPU-hours."]}}